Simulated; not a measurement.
{"series": "A free film of HfO2 with faces that come from the fluorite cube's {110}, 16 layers of cations thick, at its crystal's own lattice, bare", "what_changes": "the phase and its face", "about": "These values are gathered from the members' own records, and the series may have further members that aren't given here. A pair of members is compared in the methods that have both. The methods disagree on it if two put it in opposite orders, each by more than any stated margin, and it's otherwise too close to tell if one is within that margin. Signs are counted likewise. A percentage is null where the mean size is within the margin. Agreement between methods doesn't show that they're right.", "quantities": [{"quantity": "the mean surface energy of its two faces, in J/m²", "methods_and_checks": ["Single points, in VASP unless another code is named, on r²SCAN+rVV10 structures that the learned potential PET-MAD searched, at 0 K with static nuclei. One-shot HSE06 is HSE06's energy and levels on r²SCAN+rVV10's orbitals, without self-consistency. r²SCAN+rVV10's bare surface energies, as means over Wulff shapes, against 17 measured on oxides, nearly all by calorimetry on powders: 28% off on average (our mark is 25%), and 7 are too large in size; the changes between them are 79% off (mark 50%), and 37 of 49 go the right way. This missed our marks. The measurements disagree too: monoclinic ZrO2 has 3.45 J/m² by its heat of solution (Radha et al., 2009), and 1.93 by that of adsorbing water (Drazin and Castro, 2015). r²SCAN+rVV10's shifts of the outer atoms, against 18 from diffraction on TiO2, Al2O3, MgO and ZnO: 64% off on average (our mark is 40%), and 12 are too large in size; 16 of 18 have the right sign. This missed our marks. A search with twice the effort, from another seed, found a lower form, by over 0.02 J/m², in 0 of 40 bare films that keep their phase. The largest gain was 0.00 J/m², or 0% of their mean surface energy. The records give the forms so found, but a film with no such start may have missed as much."], "members": [{"member": "monoclinic (P2₁/c), (-101)", "r²SCAN+rVV10": 1.849, "r²SCAN": 1.613, "PBEsol": 1.494, "LDA": 1.711, "one-shot HSE06": 1.468}, {"member": "monoclinic (P2₁/c), (011)", "r²SCAN+rVV10": 1.984, "r²SCAN": 1.752, "PBEsol": 1.634, "LDA": 1.832, "one-shot HSE06": 1.616}, {"member": "monoclinic (P2₁/c), (110)", "r²SCAN+rVV10": 1.903, "r²SCAN": 1.664, "PBEsol": 1.531, "LDA": 1.72, "one-shot HSE06": 1.517}, {"member": "polar orthorhombic (Pca2₁), (011)", "note": "A film that we count as having left this phase is 0.33 J/m² lower in r²SCAN+rVV10. Its faces have over 11 μC/cm² of uncancelled charge. The gap of the film is only 0.06 eV in r²SCAN+rVV10, so electrons may have moved between its faces or into empty states. Its k-mesh is then too coarse, so its energies and the vacuum's step are unsure, and no band edge is given. A triplet of the film was tried, and didn't converge. Any faces with which it leaves its phase are passed over, so its faces needn't be those that it has at other thicknesses."}, {"member": "polar orthorhombic (Pca2₁), (101)", "note": "A film that we count as having left this phase is 0.55 J/m² lower in r²SCAN+rVV10. Its faces have over 11 μC/cm² of uncancelled charge. The relaxation of the film didn't fully settle, and a force of 0.02 eV/Å is left. The gap of the film is closed in r²SCAN+rVV10, so electrons may have moved between its faces or into empty states. Its k-mesh is then too coarse, so its energies and the vacuum's step are unsure, and no band edge is given. Any faces with which it leaves its phase are passed over, so its faces needn't be those that it has at other thicknesses."}, {"member": "polar orthorhombic (Pca2₁), (110)", "r²SCAN+rVV10": 2.077, "r²SCAN": 1.826, "PBEsol": 1.684, "LDA": 1.87, "one-shot HSE06": 1.674}, {"member": "tetragonal (P4₂/nmc), (100)", "r²SCAN+rVV10": 1.73, "r²SCAN": 1.435, "PBEsol": 1.322, "LDA": 1.587, "one-shot HSE06": 1.271}, {"member": "tetragonal (P4₂/nmc), (112)", "note": "It keeps its phase only while its symmetry is held.", "r²SCAN+rVV10": 2.095, "r²SCAN": 1.838, "PBEsol": 1.708, "LDA": 1.918, "one-shot HSE06": 1.695}], "agreement": {"margin": 0.02, "all methods": {"on_each_member's_sign": {"agree": 6, "disagree": 0}, "on_each_pair's_order": {"agree": 13, "disagree": 0, "too_close_to_tell": 2}}, "r²SCAN against r²SCAN+rVV10": {"on_each_member's_sign": {"agree": 6, "disagree": 0}, "on_each_pair's_order": {"agree": 14, "disagree": 0, "too_close_to_tell": 1}, "mean_difference": -0.252, "mean_absolute_difference_as_percent_of_the_mean_size": 13.0, "mean_absolute_difference_in_changes_between_members_as_percent_of_their_mean_size": 15.1}, "PBEsol against r²SCAN+rVV10": {"on_each_member's_sign": {"agree": 6, "disagree": 0}, "on_each_pair's_order": {"agree": 14, "disagree": 0, "too_close_to_tell": 1}, "mean_difference": -0.378, "mean_absolute_difference_as_percent_of_the_mean_size": 19.5, "mean_absolute_difference_in_changes_between_members_as_percent_of_their_mean_size": 16.2}, "LDA against r²SCAN+rVV10": {"on_each_member's_sign": {"agree": 6, "disagree": 0}, "on_each_pair's_order": {"agree": 13, "disagree": 0, "too_close_to_tell": 2}, "mean_difference": -0.167, "mean_absolute_difference_as_percent_of_the_mean_size": 8.6, "mean_absolute_difference_in_changes_between_members_as_percent_of_their_mean_size": 18.9}, "one-shot HSE06 against r²SCAN+rVV10": {"on_each_member's_sign": {"agree": 6, "disagree": 0}, "on_each_pair's_order": {"agree": 14, "disagree": 0, "too_close_to_tell": 1}, "mean_difference": -0.4, "mean_absolute_difference_as_percent_of_the_mean_size": 20.6, "mean_absolute_difference_in_changes_between_members_as_percent_of_their_mean_size": 20.7}}}, {"quantity": "the film's energy over the compound's usual crystal, in meV per cation", "methods_and_checks": ["Single points, in VASP unless another code is named, on r²SCAN+rVV10 structures that the learned potential PET-MAD searched, at 0 K with static nuclei. One-shot HSE06 is HSE06's energy and levels on r²SCAN+rVV10's orbitals, without self-consistency. r²SCAN+rVV10's bare surface energies, as means over Wulff shapes, against 17 measured on oxides, nearly all by calorimetry on powders: 28% off on average (our mark is 25%), and 7 are too large in size; the changes between them are 79% off (mark 50%), and 37 of 49 go the right way. This missed our marks. The measurements disagree too: monoclinic ZrO2 has 3.45 J/m² by its heat of solution (Radha et al., 2009), and 1.93 by that of adsorbing water (Drazin and Castro, 2015). r²SCAN+rVV10's shifts of the outer atoms, against 18 from diffraction on TiO2, Al2O3, MgO and ZnO: 64% off on average (our mark is 40%), and 12 are too large in size; 16 of 18 have the right sign. This missed our marks. A search with twice the effort, from another seed, found a lower form, by over 0.02 J/m², in 0 of 40 bare films that keep their phase. The largest gain was 0.00 J/m², or 0% of their mean surface energy. The records give the forms so found, but a film with no such start may have missed as much."], "members": [{"member": "monoclinic (P2₁/c), (-101)", "r²SCAN+rVV10": 250.2, "r²SCAN": 218.3, "PBEsol": 202.1, "LDA": 231.5, "one-shot HSE06": 198.6}, {"member": "monoclinic (P2₁/c), (011)", "r²SCAN+rVV10": 288.5, "r²SCAN": 254.7, "PBEsol": 237.6, "LDA": 266.4, "one-shot HSE06": 235.0}, {"member": "monoclinic (P2₁/c), (110)", "r²SCAN+rVV10": 281.1, "r²SCAN": 245.8, "PBEsol": 226.2, "LDA": 254.1, "one-shot HSE06": 224.2}, {"member": "polar orthorhombic (Pca2₁), (011)", "note": "A film that we count as having left this phase is 0.33 J/m² lower in r²SCAN+rVV10. Its faces have over 11 μC/cm² of uncancelled charge. The gap of the film is only 0.06 eV in r²SCAN+rVV10, so electrons may have moved between its faces or into empty states. Its k-mesh is then too coarse, so its energies and the vacuum's step are unsure, and no band edge is given. A triplet of the film was tried, and didn't converge. Any faces with which it leaves its phase are passed over, so its faces needn't be those that it has at other thicknesses.", "r²SCAN+rVV10": 398.6, "r²SCAN": 375.3, "PBEsol": 354.4, "LDA": 375.9}, {"member": "polar orthorhombic (Pca2₁), (101)", "note": "A film that we count as having left this phase is 0.55 J/m² lower in r²SCAN+rVV10. Its faces have over 11 μC/cm² of uncancelled charge. The relaxation of the film didn't fully settle, and a force of 0.02 eV/Å is left. The gap of the film is closed in r²SCAN+rVV10, so electrons may have moved between its faces or into empty states. Its k-mesh is then too coarse, so its energies and the vacuum's step are unsure, and no band edge is given. Any faces with which it leaves its phase are passed over, so its faces needn't be those that it has at other thicknesses.", "r²SCAN+rVV10": 421.9, "r²SCAN": 398.1, "PBEsol": 377.4}, {"member": "polar orthorhombic (Pca2₁), (110)", "r²SCAN+rVV10": 340.3, "r²SCAN": 321.5, "PBEsol": 299.6, "LDA": 314.7, "one-shot HSE06": 310.2}, {"member": "tetragonal (P4₂/nmc), (100)", "r²SCAN+rVV10": 375.9, "r²SCAN": 353.4, "PBEsol": 324.4, "LDA": 342.2, "one-shot HSE06": 337.8}, {"member": "tetragonal (P4₂/nmc), (112)", "note": "It keeps its phase only while its symmetry is held.", "r²SCAN+rVV10": 424.9, "r²SCAN": 408.3, "PBEsol": 377.1, "LDA": 386.7, "one-shot HSE06": 395.9}], "agreement": {"margin": 3.0, "all methods": {"on_each_member's_sign": {"agree": 8, "disagree": 0}, "on_each_pair's_order": {"agree": 27, "disagree": 0, "too_close_to_tell": 1}}, "r²SCAN against r²SCAN+rVV10": {"on_each_member's_sign": {"agree": 8, "disagree": 0}, "on_each_pair's_order": {"agree": 27, "disagree": 0, "too_close_to_tell": 1}, "mean_difference": -25.7, "mean_absolute_difference_as_percent_of_the_mean_size": 7.4, "mean_absolute_difference_in_changes_between_members_as_percent_of_their_mean_size": 10.2}, "PBEsol against r²SCAN+rVV10": {"on_each_member's_sign": {"agree": 8, "disagree": 0}, "on_each_pair's_order": {"agree": 27, "disagree": 0, "too_close_to_tell": 1}, "mean_difference": -47.8, "mean_absolute_difference_as_percent_of_the_mean_size": 13.8, "mean_absolute_difference_in_changes_between_members_as_percent_of_their_mean_size": 6.8}, "LDA against r²SCAN+rVV10": {"on_each_member's_sign": {"agree": 7, "disagree": 0}, "on_each_pair's_order": {"agree": 21, "disagree": 0}, "mean_difference": -26.9, "mean_absolute_difference_as_percent_of_the_mean_size": 8.0, "mean_absolute_difference_in_changes_between_members_as_percent_of_their_mean_size": 10.2}, "one-shot HSE06 against r²SCAN+rVV10": {"on_each_member's_sign": {"agree": 6, "disagree": 0}, "on_each_pair's_order": {"agree": 15, "disagree": 0}, "mean_difference": -43.2, "mean_absolute_difference_as_percent_of_the_mean_size": 13.2, "mean_absolute_difference_in_changes_between_members_as_percent_of_their_mean_size": 18.5}}}, {"quantity": "the film's gap, in eV", "methods_and_checks": ["Single points, in VASP unless another code is named, on r²SCAN+rVV10 structures that the learned potential PET-MAD searched, at 0 K with static nuclei. One-shot HSE06 is HSE06's energy and levels on r²SCAN+rVV10's orbitals, without self-consistency. The crystals' ionisation energies in HSE06, one-shot or self-consistent, against 9 from photoemission on oxides and GaN: 7% off on average (our mark is 10%), and 3 are too large in size; the changes between them are 71% off (mark 50%), and 24 of 27 go the right way. This missed our marks. A search with twice the effort, from another seed, found a lower form, by over 0.02 J/m², in 0 of 40 bare films that keep their phase. The largest gain was 0.00 J/m², or 0% of their mean surface energy. The records give the forms so found, but a film with no such start may have missed as much. One-shot gaps are wider than self-consistent ones by 10% in TiO2, 32% in CeO2, and within 5% of them in our other compounds that had both."], "members": [{"member": "monoclinic (P2₁/c), (-101)", "r²SCAN+rVV10": 4.49, "one-shot HSE06": 5.71}, {"member": "monoclinic (P2₁/c), (011)", "r²SCAN+rVV10": 4.49, "one-shot HSE06": 5.5}, {"member": "monoclinic (P2₁/c), (110)", "r²SCAN+rVV10": 4.31, "one-shot HSE06": 5.32}, {"member": "polar orthorhombic (Pca2₁), (011)", "note": "A film that we count as having left this phase is 0.33 J/m² lower in r²SCAN+rVV10. Its faces have over 11 μC/cm² of uncancelled charge. The gap of the film is only 0.06 eV in r²SCAN+rVV10, so electrons may have moved between its faces or into empty states. Its k-mesh is then too coarse, so its energies and the vacuum's step are unsure, and no band edge is given. A triplet of the film was tried, and didn't converge. Any faces with which it leaves its phase are passed over, so its faces needn't be those that it has at other thicknesses."}, {"member": "polar orthorhombic (Pca2₁), (101)", "note": "A film that we count as having left this phase is 0.55 J/m² lower in r²SCAN+rVV10. Its faces have over 11 μC/cm² of uncancelled charge. The relaxation of the film didn't fully settle, and a force of 0.02 eV/Å is left. The gap of the film is closed in r²SCAN+rVV10, so electrons may have moved between its faces or into empty states. Its k-mesh is then too coarse, so its energies and the vacuum's step are unsure, and no band edge is given. Any faces with which it leaves its phase are passed over, so its faces needn't be those that it has at other thicknesses."}, {"member": "polar orthorhombic (Pca2₁), (110)", "r²SCAN+rVV10": 4.25, "one-shot HSE06": 5.22}, {"member": "tetragonal (P4₂/nmc), (100)", "r²SCAN+rVV10": 4.22, "one-shot HSE06": 5.37}, {"member": "tetragonal (P4₂/nmc), (112)", "note": "It keeps its phase only while its symmetry is held.", "r²SCAN+rVV10": 4.15, "one-shot HSE06": 5.13}], "agreement": {"margin": 0.05, "one-shot HSE06 against r²SCAN+rVV10": {"on_each_member's_sign": {"agree": 6, "disagree": 0}, "on_each_pair's_order": {"agree": 12, "disagree": 0, "too_close_to_tell": 3}, "mean_difference": 1.06, "mean_absolute_difference_as_percent_of_the_mean_size": 24.5, "mean_absolute_difference_in_changes_between_members_as_percent_of_their_mean_size": 68.5}}}, {"quantity": "the crystal's ionisation energy through the film's faces, as their mean, in eV", "methods_and_checks": ["Single points, in VASP unless another code is named, on r²SCAN+rVV10 structures that the learned potential PET-MAD searched, at 0 K with static nuclei. One-shot HSE06 is HSE06's energy and levels on r²SCAN+rVV10's orbitals, without self-consistency. The crystals' ionisation energies in HSE06, one-shot or self-consistent, against 9 from photoemission on oxides and GaN: 7% off on average (our mark is 10%), and 3 are too large in size; the changes between them are 71% off (mark 50%), and 24 of 27 go the right way. This missed our marks. A search with twice the effort, from another seed, found a lower form, by over 0.02 J/m², in 0 of 40 bare films that keep their phase. The largest gain was 0.00 J/m², or 0% of their mean surface energy. The records give the forms so found, but a film with no such start may have missed as much. One-shot gaps are wider than self-consistent ones by 10% in TiO2, 32% in CeO2, and within 5% of them in our other compounds that had both."], "members": [{"member": "monoclinic (P2₁/c), (-101)", "r²SCAN+rVV10": 6.98, "one-shot HSE06": 7.72}, {"member": "monoclinic (P2₁/c), (011)", "r²SCAN+rVV10": 6.36, "one-shot HSE06": 7.09}, {"member": "monoclinic (P2₁/c), (110)", "r²SCAN+rVV10": 6.21, "one-shot HSE06": 6.95}, {"member": "polar orthorhombic (Pca2₁), (011)", "note": "A film that we count as having left this phase is 0.33 J/m² lower in r²SCAN+rVV10. Its faces have over 11 μC/cm² of uncancelled charge. The gap of the film is only 0.06 eV in r²SCAN+rVV10, so electrons may have moved between its faces or into empty states. Its k-mesh is then too coarse, so its energies and the vacuum's step are unsure, and no band edge is given. A triplet of the film was tried, and didn't converge. Any faces with which it leaves its phase are passed over, so its faces needn't be those that it has at other thicknesses."}, {"member": "polar orthorhombic (Pca2₁), (101)", "note": "A film that we count as having left this phase is 0.55 J/m² lower in r²SCAN+rVV10. Its faces have over 11 μC/cm² of uncancelled charge. The relaxation of the film didn't fully settle, and a force of 0.02 eV/Å is left. The gap of the film is closed in r²SCAN+rVV10, so electrons may have moved between its faces or into empty states. Its k-mesh is then too coarse, so its energies and the vacuum's step are unsure, and no band edge is given. Any faces with which it leaves its phase are passed over, so its faces needn't be those that it has at other thicknesses."}, {"member": "polar orthorhombic (Pca2₁), (110)", "r²SCAN+rVV10": 6.23, "one-shot HSE06": 6.99}, {"member": "tetragonal (P4₂/nmc), (100)", "r²SCAN+rVV10": 6.2, "one-shot HSE06": 6.91}, {"member": "tetragonal (P4₂/nmc), (112)", "note": "It keeps its phase only while its symmetry is held.", "r²SCAN+rVV10": 6.14, "one-shot HSE06": 6.85}], "agreement": {"margin": 0.05, "one-shot HSE06 against r²SCAN+rVV10": {"on_each_member's_sign": {"agree": 6, "disagree": 0}, "on_each_pair's_order": {"agree": 12, "disagree": 0, "too_close_to_tell": 3}, "mean_difference": 0.732, "mean_absolute_difference_as_percent_of_the_mean_size": 11.5, "mean_absolute_difference_in_changes_between_members_as_percent_of_their_mean_size": 7.4}}}, {"quantity": "the mean surface stress, in N/m", "methods_and_checks": ["Single points, in VASP unless another code is named, on r²SCAN+rVV10 structures that the learned potential PET-MAD searched, at 0 K with static nuclei. One-shot HSE06 is HSE06's energy and levels on r²SCAN+rVV10's orbitals, without self-consistency. It hasn't been checked against measurements. A search with twice the effort, from another seed, found a lower form, by over 0.02 J/m², in 0 of 40 bare films that keep their phase. The largest gain was 0.00 J/m², or 0% of their mean surface energy. The records give the forms so found, but a film with no such start may have missed as much."], "members": [{"member": "monoclinic (P2₁/c), (-101)", "r²SCAN+rVV10": 1.66}, {"member": "monoclinic (P2₁/c), (011)", "r²SCAN+rVV10": 0.3}, {"member": "monoclinic (P2₁/c), (110)", "r²SCAN+rVV10": -0.33}, {"member": "polar orthorhombic (Pca2₁), (011)", "note": "A film that we count as having left this phase is 0.33 J/m² lower in r²SCAN+rVV10. Its faces have over 11 μC/cm² of uncancelled charge. The gap of the film is only 0.06 eV in r²SCAN+rVV10, so electrons may have moved between its faces or into empty states. Its k-mesh is then too coarse, so its energies and the vacuum's step are unsure, and no band edge is given. A triplet of the film was tried, and didn't converge. Any faces with which it leaves its phase are passed over, so its faces needn't be those that it has at other thicknesses."}, {"member": "polar orthorhombic (Pca2₁), (101)", "note": "A film that we count as having left this phase is 0.55 J/m² lower in r²SCAN+rVV10. Its faces have over 11 μC/cm² of uncancelled charge. The relaxation of the film didn't fully settle, and a force of 0.02 eV/Å is left. The gap of the film is closed in r²SCAN+rVV10, so electrons may have moved between its faces or into empty states. Its k-mesh is then too coarse, so its energies and the vacuum's step are unsure, and no band edge is given. Any faces with which it leaves its phase are passed over, so its faces needn't be those that it has at other thicknesses."}, {"member": "polar orthorhombic (Pca2₁), (110)", "r²SCAN+rVV10": -1.07}, {"member": "tetragonal (P4₂/nmc), (100)", "r²SCAN+rVV10": 1.96}, {"member": "tetragonal (P4₂/nmc), (112)", "note": "It keeps its phase only while its symmetry is held.", "r²SCAN+rVV10": 0.3}]}, {"quantity": "the vacuum's level beside the polarisation's negative face, over that beside its positive one, in eV", "methods_and_checks": ["Single points, in VASP unless another code is named, on r²SCAN+rVV10 structures that the learned potential PET-MAD searched, at 0 K with static nuclei. One-shot HSE06 is HSE06's energy and levels on r²SCAN+rVV10's orbitals, without self-consistency. It hasn't been checked against measurements. A search with twice the effort, from another seed, found a lower form, by over 0.02 J/m², in 0 of 40 bare films that keep their phase. The largest gain was 0.00 J/m², or 0% of their mean surface energy. The records give the forms so found, but a film with no such start may have missed as much."], "members": [{"member": "polar orthorhombic (Pca2₁), (011)", "note": "A film that we count as having left this phase is 0.33 J/m² lower in r²SCAN+rVV10. Its faces have over 11 μC/cm² of uncancelled charge. The gap of the film is only 0.06 eV in r²SCAN+rVV10, so electrons may have moved between its faces or into empty states. Its k-mesh is then too coarse, so its energies and the vacuum's step are unsure, and no band edge is given. A triplet of the film was tried, and didn't converge. Any faces with which it leaves its phase are passed over, so its faces needn't be those that it has at other thicknesses.", "r²SCAN+rVV10": 4.4, "r²SCAN": 4.47, "PBEsol": 4.04, "LDA": 3.99}, {"member": "polar orthorhombic (Pca2₁), (101)", "note": "A film that we count as having left this phase is 0.55 J/m² lower in r²SCAN+rVV10. Its faces have over 11 μC/cm² of uncancelled charge. The relaxation of the film didn't fully settle, and a force of 0.02 eV/Å is left. The gap of the film is closed in r²SCAN+rVV10, so electrons may have moved between its faces or into empty states. Its k-mesh is then too coarse, so its energies and the vacuum's step are unsure, and no band edge is given. Any faces with which it leaves its phase are passed over, so its faces needn't be those that it has at other thicknesses.", "r²SCAN+rVV10": 4.52, "r²SCAN": 4.7, "PBEsol": 4.19}], "agreement": {"margin": 0.05, "all methods": {"on_each_member's_sign": {"agree": 2, "disagree": 0}, "on_each_pair's_order": {"agree": 1, "disagree": 0}}, "r²SCAN against r²SCAN+rVV10": {"on_each_member's_sign": {"agree": 2, "disagree": 0}, "on_each_pair's_order": {"agree": 1, "disagree": 0}, "mean_difference": 0.125, "mean_absolute_difference_as_percent_of_the_mean_size": 2.8, "mean_absolute_difference_in_changes_between_members_as_percent_of_their_mean_size": 91.7}, "PBEsol against r²SCAN+rVV10": {"on_each_member's_sign": {"agree": 2, "disagree": 0}, "on_each_pair's_order": {"agree": 1, "disagree": 0}, "mean_difference": -0.345, "mean_absolute_difference_as_percent_of_the_mean_size": 7.7, "mean_absolute_difference_in_changes_between_members_as_percent_of_their_mean_size": 25.0}}}, {"quantity": "the polar shift in the film's middle, as a percentage of the crystal's", "methods_and_checks": ["Single points, in VASP unless another code is named, on r²SCAN+rVV10 structures that the learned potential PET-MAD searched, at 0 K with static nuclei. One-shot HSE06 is HSE06's energy and levels on r²SCAN+rVV10's orbitals, without self-consistency. It hasn't been checked against measurements. A search with twice the effort, from another seed, found a lower form, by over 0.02 J/m², in 0 of 40 bare films that keep their phase. The largest gain was 0.00 J/m², or 0% of their mean surface energy. The records give the forms so found, but a film with no such start may have missed as much."], "members": [{"member": "polar orthorhombic (Pca2₁), (011)", "note": "A film that we count as having left this phase is 0.33 J/m² lower in r²SCAN+rVV10. Its faces have over 11 μC/cm² of uncancelled charge. The gap of the film is only 0.06 eV in r²SCAN+rVV10, so electrons may have moved between its faces or into empty states. Its k-mesh is then too coarse, so its energies and the vacuum's step are unsure, and no band edge is given. A triplet of the film was tried, and didn't converge. Any faces with which it leaves its phase are passed over, so its faces needn't be those that it has at other thicknesses.", "r²SCAN+rVV10": 67.0}, {"member": "polar orthorhombic (Pca2₁), (101)", "note": "A film that we count as having left this phase is 0.55 J/m² lower in r²SCAN+rVV10. Its faces have over 11 μC/cm² of uncancelled charge. The relaxation of the film didn't fully settle, and a force of 0.02 eV/Å is left. The gap of the film is closed in r²SCAN+rVV10, so electrons may have moved between its faces or into empty states. Its k-mesh is then too coarse, so its energies and the vacuum's step are unsure, and no band edge is given. Any faces with which it leaves its phase are passed over, so its faces needn't be those that it has at other thicknesses.", "r²SCAN+rVV10": 66.0}, {"member": "polar orthorhombic (Pca2₁), (110)", "r²SCAN+rVV10": 100.0}]}]}